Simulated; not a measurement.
{"formula": "YFeC2", "space_group": "Cc", "property": "magnetic moments under pressure", "method": {"name": "r²SCAN, from cells of slightly less and more volume with the shape and atoms relaxed, at 0 K", "program": "dft", "known_error": "In our tests of r²SCAN on three strongly magnetic metals, the net moment's fall with pressure was within 12% of the measured one in two of them, but three times too small in YFe₂, and in 29 crystals whose d ln m/d ln V was 1 or more, another meta-GGA found no magnetic order in half, and typically differed by a factor of two in the rest."}, "notes": ["The remaining notes are on the crystal's structure and ground state.", "r²SCAN puts the magnetic metals Cr, Fe and Co too low in energy beside many of their compounds, so one that has been made can seem unstable, most of all where that element is among its competing phases.", "r²SCAN can give a metal moments that are too large, or that the real one lacks, and can choose the wrong order."], "values": {"log_moment_slope_with_log_volume": 1.75, "hydrostatic_bulk_modulus_GPa": 161}, "structure": {"cell": {"a": 5.218, "b": 5.221, "c": 7.378, "beta": 101.25}, "sites": [["Y", "4a", 0, 0.0734, 0], ["Fe", "4a", 0.0432, 0.4407, 0.7063], ["C", "4a", 0.3185, 0.1917, 0.7846], ["C", "4a", 0.4727, 0.073, 0.9406]], "relaxed_in": "r²SCAN", "starting_structure": "a calculated one from the Alexandria database"}, "ground_state": {"method": "r²SCAN", "program": "dft", "energy_above_hull_meV_per_atom": 23, "magnetic_order": "antiferromagnetic"}, "notes_on_the_results": {"notes": ["With 2% less and more volume (steps of 0.02 in ln V), and the shape and atoms relaxed, in the same magnetic order, the pressure changes by +3.36 and −3.07 GPa, which is a bulk modulus of 161 GPa. Each 1% of volume changes a by 0.38%, b by 0.36% and c by 0.28%, and the angles too.", "The integral of the spin density's size, which is 0.51 μB per atom, changes by −3.53% when squeezed and by +3.48% when stretched, so d ln m/d ln V is 1.75."]}, "run_times": {"this_property": ["r²SCAN relaxation in a fixed cell, 7 runs (8 atoms, 980 k-points, spin-polarised): from 97 s (2 steps) to 3.5 min (4 steps) on 16 vCPUs (Intel Xeon), summing to 16 min."]}}